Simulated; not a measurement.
{"material": "amorphous Sr₀.₉Y₀.₁O₁.₀₅ on 4H-SiC", "family": "amorphous insulators on GaN and silicon carbide", "design": {"channel": "4H-SiC", "host": "Sr", "guest": "Y", "share": 0.1, "nitrogen": 0}, "what": "one periodic stack of partly crystallised Sr₀.₉Y₀.₁O₁.₀₅ and 4H-SiC(0001), with two interfaces", "formula": "Sr41Y4C120H24O59Si120", "method": "Quenched from the melt with the learned potential PET-MAD, and partly relaxed in r²SCAN with the channel's inner planes held. The barriers use this stack's line-up, HSE06 edges for the channel, and dielectric-dependent PBE0 edges for the vibrating glass. The channel is two mirrored halves, whose backs are capped with hydrogen and face each other across a gap.", "check_against_measurements": {"summary": "Barriers for holes were compared with 18 photoemission values from three groups, mostly of simple oxides on GaN. A change of insulator within one group's values was 0.63 eV off, against 1.03 eV for predicting no change, but among the metal oxides alone it was hardly better than predicting no change. Barriers for electrons failed the same check (1.6 eV off, no better than no change), and oxynitrides, the interface's own dipole and the other properties are unchecked.", "properties": {"barrier for holes": {"bar": "missed, with an error in a change of 0.63 eV, where 0.5 was allowed and predicting no change gives 1.03", "least_change_taken_as_resolved": "0.65 eV"}}, "failed": {"barrier for electrons": "an error in a change of 1.63 eV, against a bar of 0.50 and 1.60 for predicting no change"}}, "known_limit": "Against 12 measured cases on GaN and SiC, ten of this method's conduction edges were within about 0.8 eV, as often high as low. MgO's was about 3 eV too low, and that of an oxide of Al and Ti 1.5 eV too high. So a change in the barrier for electrons between insulators was no better than predicting none.", "caveats": ["By our own rule, a cell is partly crystallised if its cations' strongest Bragg peak is over half a perfect crystal's. Glassy ones have 0.15 to 0.4 of it, and some lie between.", "The hybrid's gaps of these glasses can miss those of real films by about 2 eV either way. Silica's is 9.9 eV against a measured 8.9 (Afanas'ev and Stesmans, 2000), and MgO's barriers on GaN are 2.3 eV for holes and 0.1 for electrons, against a measured 1.2 and 2.8 (Supardan and colleagues, 2019)."], "quench_ps": 13.8, "partly_crystallised": true, "strongest_bragg_peak_of_the_cations": 0.525, "barriers_ev": {"electrons": -0.677, "holes": 1.879}, "r2scan_gap_at_one_k_point_ev": 1.144, "largest_force_left_ev_angstrom": 0.247, "structure_from_learned_potential": {"lattice_angstrom": [[9.228, 5.328, 0.0], [-9.228, 5.328, 0.0], [0.0, 0.0, 51.94]], "sites_fractional": [["Si", 0.9996, 0.4953, 0.5291], ["Si", 0.1602, 0.8297, 0.5298], ["Si", 0.0007, 0.0008, 0.5294], ["Si", 0.1637, 0.3317, 0.5283], ["Si", 0.3391, 0.6708, 0.5302], ["Si", 0.3343, 0.1768, 0.5285], ["Si", 0.5009, 0.5035, 0.5197], ["Si", 0.6701, 0.8363, 0.529], ["Si", 0.4919, 0.0037, 0.5295], ["Si", 0.6692, 0.3335, 0.5197], ["Si", 0.8234, 0.6541, 0.529], ["Si", 0.83, 0.1647, 0.5296], ["C", 0.168, 0.6653, 0.5171], ["C", 0.327, 0.0025, 0.5165], ["C", 0.1663, 0.1679, 0.5156], ["C", 0.3324, 0.5007, 0.5157], ["C", 0.5015, 0.8381, 0.5169], ["C", 0.503, 0.3365, 0.5142], ["C", 0.6673, 0.6689, 0.5148], ["C", 0.8342, 0.0014, 0.5161], ["C", 0.6632, 0.1639, 0.5155], ["C", 0.836, 0.4991, 0.5145], ["C", 0.9922, 0.8269, 0.5171], ["C", 0.9972, 0.3305, 0.5159], ["Si", 0.1675, 0.6669, 0.4803], ["Si", 0.331, 0.9994, 0.48], ["Si", 0.1654, 0.1656, 0.4796], ["Si", 0.3322, 0.5005, 0.4786], ["Si", 0.4998, 0.8346, 0.4802], ["Si", 0.4996, 0.3328, 0.4774], ["Si", 0.668, 0.6687, 0.4784], ["Si", 0.834, 0.0009, 0.4799], ["Si", 0.6664, 0.165, 0.4787], ["Si", 0.8354, 0.501, 0.4783], ["Si", 0.9988, 0.8324, 0.4802], ["Si", 0.9994, 0.3321, 0.4797], ["C", 0.1667, 0.5, 0.4671], ["C", 0.3333, 0.8333, 0.4671], ["C", 0.1667, 1.0, 0.4671], ["C", 0.3333, 0.3333, 0.4671], ["C", 0.5, 0.6667, 0.4671], ["C", 0.5, 0.1667, 0.4671], ["C", 0.6667, 0.5, 0.4671], ["C", 0.8333, 0.8333, 0.4671], ["C", 0.6667, 1.0, 0.4671], ["C", 0.8333, 0.3333, 0.4671], ["C", 0.0, 0.6667, 0.4671], ["C", 0.0, 0.1667, 0.4671], ["Si", 0.1667, 0.5, 0.4307], ["Si", 0.3333, 0.8333, 0.4307], ["Si", 0.1667, 1.0, 0.4307], ["Si", 0.3333, 0.3333, 0.4307], ["Si", 0.5, 0.6667, 0.4307], ["Si", 0.5, 0.1667, 0.4307], ["Si", 0.6667, 0.5, 0.4307], ["Si", 0.8333, 0.8333, 0.4307], ["Si", 0.6667, 1.0, 0.4307], ["Si", 0.8333, 0.3333, 0.4307], ["Si", 0.0, 0.6667, 0.4307], ["Si", 0.0, 0.1667, 0.4307], ["C", 0.1667, 0.6667, 0.4185], ["C", 0.3333, 0.0, 0.4185], ["C", 0.1667, 0.1667, 0.4185], ["C", 0.3333, 0.5, 0.4185], ["C", 0.5, 0.8333, 0.4185], ["C", 0.5, 0.3333, 0.4185], ["C", 0.6667, 0.6667, 0.4185], ["C", 0.8333, 0.0, 0.4185], ["C", 0.6667, 0.1667, 0.4185], ["C", 0.8333, 0.5, 0.4185], ["C", 0.0, 0.8333, 0.4185], ["C", 0.0, 0.3333, 0.4185], ["Si", 0.1667, 0.6667, 0.3822], ["Si", 0.3333, 0.0, 0.3822], ["Si", 0.1667, 0.1667, 0.3822], ["Si", 0.3333, 0.5, 0.3822], ["Si", 0.5, 0.8333, 0.3822], ["Si", 0.5, 0.3333, 0.3822], ["Si", 0.6667, 0.6667, 0.3822], ["Si", 0.8333, 0.0, 0.3822], ["Si", 0.6667, 0.1667, 0.3822], ["Si", 0.8333, 0.5, 0.3822], ["Si", 0.0, 0.8333, 0.3822], ["Si", 0.0, 0.3333, 0.3822], ["C", 1.0, 0.5, 0.3702], ["C", 0.1667, 0.8333, 0.3702], ["C", 0.0, 0.0, 0.3702], ["C", 0.1667, 0.3333, 0.3702], ["C", 0.3333, 0.6667, 0.3702], ["C", 0.3333, 0.1667, 0.3702], ["C", 0.5, 0.5, 0.3702], ["C", 0.6667, 0.8333, 0.3702], ["C", 0.5, 1.0, 0.3702], ["C", 0.6667, 0.3333, 0.3702], ["C", 0.8333, 0.6667, 0.3702], ["C", 0.8333, 0.1667, 0.3702], ["Si", 1.0, 0.5, 0.3337], ["Si", 0.1667, 0.8333, 0.3337], ["Si", 0.0, 0.0, 0.3337], ["Si", 0.1667, 0.3333, 0.3337], ["Si", 0.3333, 0.6667, 0.3337], ["Si", 0.3333, 0.1667, 0.3337], ["Si", 0.5, 0.5, 0.3337], ["Si", 0.6667, 0.8333, 0.3337], ["Si", 0.5, 1.0, 0.3337], ["Si", 0.6667, 0.3333, 0.3337], ["Si", 0.8333, 0.6667, 0.3337], ["Si", 0.8333, 0.1667, 0.3337], ["C", 0.1667, 0.6667, 0.3216], ["C", 0.3333, 0.0, 0.3216], ["C", 0.1667, 0.1667, 0.3216], ["C", 0.3333, 0.5, 0.3216], ["C", 0.5, 0.8333, 0.3216], ["C", 0.5, 0.3333, 0.3216], ["C", 0.6667, 0.6667, 0.3216], ["C", 0.8333, 0.0, 0.3216], ["C", 0.6667, 0.1667, 0.3216], ["C", 0.8333, 0.5, 0.3216], ["C", 0.0, 0.8333, 0.3216], ["C", 0.0, 0.3333, 0.3216], ["H", 0.1667, 0.6667, 0.301], ["H", 0.3333, 0.0, 0.301], ["H", 0.1667, 0.1667, 0.301], ["H", 0.3333, 0.5, 0.301], ["H", 0.5, 0.8333, 0.301], ["H", 0.5, 0.3333, 0.301], ["H", 0.6667, 0.6667, 0.301], ["H", 0.8333, 0.0, 0.301], ["H", 0.6667, 0.1667, 0.301], ["H", 0.8333, 0.5, 0.301], ["H", 0.0, 0.8333, 0.301], ["H", 0.0, 0.3333, 0.301], ["Si", 0.0094, 0.5052, 0.0008], ["Si", 0.1718, 0.8373, 0.9978], ["Si", 0.9979, 0.0024, 0.997], ["Si", 0.1688, 0.3364, 0.9983], ["Si", 0.3459, 0.6697, 0.9996], ["Si", 0.3293, 0.1699, 0.9988], ["Si", 0.4984, 0.4979, 0.0113], ["Si", 0.6706, 0.8398, 0.9985], ["Si", 0.5059, 0.0004, 0.9983], ["Si", 0.6609, 0.3328, 0.0004], ["Si", 0.8341, 0.6616, 0.9975], ["Si", 0.8372, 0.1821, 0.9991], ["C", 0.1764, 0.6728, 0.0116], ["C", 0.337, 0.0043, 0.0106], ["C", 0.1636, 0.1669, 0.0114], ["C", 0.3328, 0.5, 0.0136], ["C", 0.5057, 0.8363, 0.0123], ["C", 0.4971, 0.3306, 0.0139], ["C", 0.6688, 0.6678, 0.0113], ["C", 0.8346, 0.0069, 0.0106], ["C", 0.6662, 0.1696, 0.0122], ["C", 0.8343, 0.4991, 0.0116], ["C", 0.9987, 0.8328, 0.0099], ["C", 0.0059, 0.3383, 0.0126], ["Si", 0.1689, 0.6687, 0.0479], ["Si", 0.3335, 0.0003, 0.0474], ["Si", 0.1649, 0.1657, 0.0477], ["Si", 0.3312, 0.4997, 0.0497], ["Si", 0.5011, 0.8348, 0.0482], ["Si", 0.4991, 0.3309, 0.0499], ["Si", 0.6688, 0.6687, 0.049], ["Si", 0.8337, 0.002, 0.0474], ["Si", 0.6667, 0.1668, 0.0482], ["Si", 0.8342, 0.5001, 0.048], ["Si", 0.0002, 0.8333, 0.0471], ["Si", 0.0007, 0.3334, 0.0484], ["C", 0.1667, 0.5, 0.0605], ["C", 0.3333, 0.8333, 0.0605], ["C", 0.1667, 1.0, 0.0605], ["C", 0.3333, 0.3333, 0.0605], ["C", 0.5, 0.6667, 0.0605], ["C", 0.5, 0.1667, 0.0605], ["C", 0.6667, 0.5, 0.0605], ["C", 0.8333, 0.8333, 0.0605], ["C", 0.6667, 1.0, 0.0605], ["C", 0.8333, 0.3333, 0.0605], ["C", 0.0, 0.6667, 0.0605], ["C", 0.0, 0.1667, 0.0605], ["Si", 0.1667, 0.5, 0.097], ["Si", 0.3333, 0.8333, 0.097], ["Si", 0.1667, 1.0, 0.097], ["Si", 0.3333, 0.3333, 0.097], ["Si", 0.5, 0.6667, 0.097], ["Si", 0.5, 0.1667, 0.097], ["Si", 0.6667, 0.5, 0.097], ["Si", 0.8333, 0.8333, 0.097], ["Si", 0.6667, 1.0, 0.097], ["Si", 0.8333, 0.3333, 0.097], ["Si", 0.0, 0.6667, 0.097], ["Si", 0.0, 0.1667, 0.097], ["C", 0.1667, 0.6667, 0.1091], ["C", 0.3333, 0.0, 0.1091], ["C", 0.1667, 0.1667, 0.1091], ["C", 0.3333, 0.5, 0.1091], ["C", 0.5, 0.8333, 0.1091], ["C", 0.5, 0.3333, 0.1091], ["C", 0.6667, 0.6667, 0.1091], ["C", 0.8333, 0.0, 0.1091], ["C", 0.6667, 0.1667, 0.1091], ["C", 0.8333, 0.5, 0.1091], ["C", 0.0, 0.8333, 0.1091], ["C", 0.0, 0.3333, 0.1091], ["Si", 0.1667, 0.6667, 0.1454], ["Si", 0.3333, 0.0, 0.1454], ["Si", 0.1667, 0.1667, 0.1454], ["Si", 0.3333, 0.5, 0.1454], ["Si", 0.5, 0.8333, 0.1454], ["Si", 0.5, 0.3333, 0.1454], ["Si", 0.6667, 0.6667, 0.1454], ["Si", 0.8333, 0.0, 0.1454], ["Si", 0.6667, 0.1667, 0.1454], ["Si", 0.8333, 0.5, 0.1454], ["Si", 0.0, 0.8333, 0.1454], ["Si", 0.0, 0.3333, 0.1454], ["C", 1.0, 0.5, 0.1574], ["C", 0.1667, 0.8333, 0.1574], ["C", 0.0, 0.0, 0.1574], ["C", 0.1667, 0.3333, 0.1574], ["C", 0.3333, 0.6667, 0.1574], ["C", 0.3333, 0.1667, 0.1574], ["C", 0.5, 0.5, 0.1574], ["C", 0.6667, 0.8333, 0.1574], ["C", 0.5, 1.0, 0.1574], ["C", 0.6667, 0.3333, 0.1574], ["C", 0.8333, 0.6667, 0.1574], ["C", 0.8333, 0.1667, 0.1574], ["Si", 1.0, 0.5, 0.1939], ["Si", 0.1667, 0.8333, 0.1939], ["Si", 0.0, 0.0, 0.1939], ["Si", 0.1667, 0.3333, 0.1939], ["Si", 0.3333, 0.6667, 0.1939], ["Si", 0.3333, 0.1667, 0.1939], ["Si", 0.5, 0.5, 0.1939], ["Si", 0.6667, 0.8333, 0.1939], ["Si", 0.5, 1.0, 0.1939], ["Si", 0.6667, 0.3333, 0.1939], ["Si", 0.8333, 0.6667, 0.1939], ["Si", 0.8333, 0.1667, 0.1939], ["C", 0.1667, 0.6667, 0.206], ["C", 0.3333, 0.0, 0.206], ["C", 0.1667, 0.1667, 0.206], ["C", 0.3333, 0.5, 0.206], ["C", 0.5, 0.8333, 0.206], ["C", 0.5, 0.3333, 0.206], ["C", 0.6667, 0.6667, 0.206], ["C", 0.8333, 0.0, 0.206], ["C", 0.6667, 0.1667, 0.206], ["C", 0.8333, 0.5, 0.206], ["C", 0.0, 0.8333, 0.206], ["C", 0.0, 0.3333, 0.206], ["H", 0.1667, 0.6667, 0.2266], ["H", 0.3333, 0.0, 0.2266], ["H", 0.1667, 0.1667, 0.2266], ["H", 0.3333, 0.5, 0.2266], ["H", 0.5, 0.8333, 0.2266], ["H", 0.5, 0.3333, 0.2266], ["H", 0.6667, 0.6667, 0.2266], ["H", 0.8333, 0.0, 0.2266], ["H", 0.6667, 0.1667, 0.2266], ["H", 0.8333, 0.5, 0.2266], ["H", 0.0, 0.8333, 0.2266], ["H", 0.0, 0.3333, 0.2266], ["O", 0.8755, 0.8498, 0.7744], ["O", 0.7035, 0.2573, 0.9159], ["Sr", 0.523, 0.1358, 0.7706], ["Sr", 0.3404, 0.9538, 0.7067], ["O", 0.1511, 0.6357, 0.6668], ["Sr", 0.3621, 0.2182, 0.8279], ["O", 0.1876, 0.3587, 0.968], ["O", 0.1692, 0.4051, 0.7465], ["O", 0.4767, 0.5727, 0.6753], ["O", 0.179, 0.7263, 0.7287], ["O", 0.1356, 0.1036, 0.8513], ["Sr", 0.1633, 0.458, 0.7011], ["O", 0.9217, 0.5835, 0.617], ["O", 0.8105, 0.16, 0.5603], ["Sr", 0.1103, 0.8237, 0.6421], ["O", 0.0201, 0.5155, 0.9699], ["O", 0.4865, 0.0242, 0.56], ["O", 0.3431, 0.8843, 0.6173], ["O", 0.6821, 0.8233, 0.5595], ["O", 0.8123, 0.9811, 0.716], ["Sr", 0.3929, 0.7043, 0.6473], ["Sr", 0.1556, 0.1869, 0.937], ["O", 0.966, 0.1819, 0.9073], ["Sr", 0.9778, 0.6447, 0.6989], ["Sr", 0.9363, 0.3722, 0.8914], ["Y", 0.8272, 0.4185, 0.9469], ["O", 0.1639, 0.999, 0.7311], ["O", 0.4164, 0.0411, 0.8454], ["Sr", 0.1675, 0.9169, 0.8737], ["O", 0.9117, 0.8624, 0.892], ["Sr", 0.2064, 0.6671, 0.9428], ["O", 0.3352, 0.1954, 0.9683], ["O", 0.2736, 0.0423, 0.668], ["O", 0.5232, 0.994, 0.9675], ["O", 0.7807, 0.6026, 0.5586], ["Sr", 0.0296, 0.018, 0.6963], ["Sr", 0.6621, 0.6098, 0.7667], ["Sr", 0.7288, 0.9534, 0.7589], ["O", 0.2384, 0.0425, 0.7924], ["Sr", 0.6698, 0.0559, 0.8247], ["Sr", 0.7552, 0.037, 0.9398], ["O", 0.9815, 0.7304, 0.8389], ["Sr", 0.9563, 0.4325, 0.7569], ["Sr", 0.8132, 0.9795, 0.6436], ["O", 0.8344, 0.7705, 0.6768], ["O", 0.6469, 0.7613, 0.6188], ["Sr", 0.8616, 0.8001, 0.588], ["Sr", 0.4523, 0.1188, 0.9404], ["Sr", 0.7626, 0.6865, 0.8598], ["Sr", 0.2683, 0.8465, 0.8126], ["Sr", 0.3237, 0.6747, 0.7585], ["Sr", 0.5882, 0.2372, 0.8734], ["Sr", 0.9935, 0.4067, 0.643], ["Sr", 0.2427, 0.241, 0.645], ["Sr", 0.6424, 0.3801, 0.7207], ["O", 0.7899, 0.9254, 0.842], ["Sr", 0.6515, 0.5716, 0.6439], ["O", 0.1736, 0.346, 0.5589], ["Sr", 0.7668, 0.3896, 0.5872], ["O", 0.5606, 0.7198, 0.7389], ["Y", 0.9428, 0.0526, 0.8732], ["O", 0.3752, 0.6573, 0.9694], ["O", 0.0386, 0.2314, 0.673], ["O", 0.8044, 0.2682, 0.8534], ["O", 0.1524, 0.8234, 0.5608], ["O", 0.2412, 0.0279, 0.9136], ["Y", 0.6386, 0.7701, 0.6985], ["O", 0.9789, 0.4833, 0.5597], ["Sr", 0.2802, 0.0359, 0.5863], ["O", 0.7694, 0.169, 0.6223], ["O", 0.9912, 0.0036, 0.9656], ["Y", 0.049, 0.8015, 0.757], ["O", 0.0982, 0.6628, 0.7828], ["O", 0.9815, 0.5799, 0.9181], ["O", 0.7678, 0.2524, 0.7888], ["O", 0.1769, 0.8383, 0.9666], ["O", 0.8394, 0.2189, 0.9687], ["O", 0.5843, 0.9145, 0.6734], ["Sr", 0.242, 0.2182, 0.757], ["O", 0.5023, 0.3508, 0.7586], ["Sr", 0.1618, 0.6427, 0.589], ["Sr", 0.7654, 0.1483, 0.6969], ["O", 0.2014, 0.4355, 0.6163], ["O", 0.6179, 0.4262, 0.8433], ["O", 0.3553, 0.6652, 0.5611], ["O", 0.4889, 0.899, 0.7874], ["Sr", 0.5874, 0.9279, 0.5884], ["Sr", 0.3875, 0.4639, 0.5846], ["Sr", 0.8428, 0.4547, 0.8221], ["O", 0.365, 0.2307, 0.558], ["O", 0.8468, 0.6035, 0.7413], ["O", 0.6767, 0.8257, 0.9675], ["O", 0.4845, 0.3158, 0.6217], ["Sr", 0.9939, 0.8205, 0.9351], ["O", 0.6329, 0.3368, 0.9696], ["Sr", 0.9895, 0.9336, 0.815], ["O", 0.0118, 0.0095, 0.5604], ["Sr", 0.0022, 0.1935, 0.5891], ["Sr", 0.5033, 0.1035, 0.6414], ["Sr", 0.5527, 0.5824, 0.9567], ["O", 0.045, 0.0142, 0.6194], ["O", 0.8108, 0.6379, 0.9661], ["O", 0.8897, 0.4002, 0.707], ["O", 0.5728, 0.1333, 0.7249]]}, "structure_after_r2scan": {"lattice_angstrom": [[9.228, 5.328, 0.0], [-9.228, 5.328, 0.0], [0.0, 0.0, 51.94]], "sites_fractional": [["Si", 0.9984, 0.494, 0.5286], ["Si", 0.1598, 0.8273, 0.5305], ["Si", 0.0005, 0.9989, 0.5294], ["Si", 0.1634, 0.3307, 0.5286], ["Si", 0.34, 0.6694, 0.5302], ["Si", 0.3339, 0.1744, 0.5287], ["Si", 0.5016, 0.5026, 0.5195], ["Si", 0.6717, 0.8349, 0.5288], ["Si", 0.4946, 0.0028, 0.5299], ["Si", 0.6691, 0.3338, 0.5194], ["Si", 0.82, 0.6491, 0.5285], ["Si", 0.8325, 0.1654, 0.5295], ["C", 0.1686, 0.6647, 0.5174], ["C", 0.3279, 0.0006, 0.5173], ["C", 0.1663, 0.1667, 0.5158], ["C", 0.3327, 0.4996, 0.5159], ["C", 0.5027, 0.8372, 0.5172], ["C", 0.5016, 0.3346, 0.514], ["C", 0.667, 0.6678, 0.5144], ["C", 0.835, 0.0012, 0.5162], ["C", 0.6642, 0.1644, 0.5159], ["C", 0.8362, 0.4979, 0.5139], ["C", 0.9922, 0.825, 0.5175], ["C", 0.9984, 0.3303, 0.5158], ["Si", 0.1676, 0.6666, 0.4805], ["Si", 0.3307, 0.9988, 0.4804], ["Si", 0.1653, 0.1652, 0.4798], ["Si", 0.3323, 0.5003, 0.4787], ["Si", 0.4999, 0.8344, 0.4804], ["Si", 0.4993, 0.3325, 0.4773], ["Si", 0.6677, 0.6685, 0.4782], ["Si", 0.8343, 0.0009, 0.48], ["Si", 0.6668, 0.1654, 0.4787], ["Si", 0.8354, 0.5006, 0.478], ["Si", 0.9985, 0.8318, 0.4805], ["Si", 0.9997, 0.3318, 0.4798], ["C", 0.1667, 0.5, 0.4671], ["C", 0.3333, 0.8333, 0.4671], ["C", 0.1667, 1.0, 0.4671], ["C", 0.3333, 0.3333, 0.4671], ["C", 0.5, 0.6667, 0.4671], ["C", 0.5, 0.1667, 0.4671], ["C", 0.6667, 0.5, 0.4671], ["C", 0.8333, 0.8333, 0.4671], ["C", 0.6667, 1.0, 0.4671], ["C", 0.8333, 0.3333, 0.4671], ["C", 0.0, 0.6667, 0.4671], ["C", 0.0, 0.1667, 0.4671], ["Si", 0.1667, 0.5, 0.4307], ["Si", 0.3333, 0.8333, 0.4307], ["Si", 0.1667, 1.0, 0.4307], ["Si", 0.3333, 0.3333, 0.4307], ["Si", 0.5, 0.6667, 0.4307], ["Si", 0.5, 0.1667, 0.4307], ["Si", 0.6667, 0.5, 0.4307], ["Si", 0.8333, 0.8333, 0.4307], ["Si", 0.6667, 1.0, 0.4307], ["Si", 0.8333, 0.3333, 0.4307], ["Si", 0.0, 0.6667, 0.4307], ["Si", 0.0, 0.1667, 0.4307], ["C", 0.1667, 0.6667, 0.4185], ["C", 0.3333, 0.0, 0.4185], ["C", 0.1667, 0.1667, 0.4185], ["C", 0.3333, 0.5, 0.4185], ["C", 0.5, 0.8333, 0.4185], ["C", 0.5, 0.3333, 0.4185], ["C", 0.6667, 0.6667, 0.4185], ["C", 0.8333, 0.0, 0.4185], ["C", 0.6667, 0.1667, 0.4185], ["C", 0.8333, 0.5, 0.4185], ["C", 0.0, 0.8333, 0.4185], ["C", 0.0, 0.3333, 0.4185], ["Si", 0.1667, 0.6667, 0.3822], ["Si", 0.3333, 0.0, 0.3822], ["Si", 0.1667, 0.1667, 0.3822], ["Si", 0.3333, 0.5, 0.3822], ["Si", 0.5, 0.8333, 0.3822], ["Si", 0.5, 0.3333, 0.3822], ["Si", 0.6667, 0.6667, 0.3822], ["Si", 0.8333, 0.0, 0.3822], ["Si", 0.6667, 0.1667, 0.3822], ["Si", 0.8333, 0.5, 0.3822], ["Si", 0.0, 0.8333, 0.3822], ["Si", 0.0, 0.3333, 0.3822], ["C", 1.0, 0.5, 0.3702], ["C", 0.1667, 0.8333, 0.3702], ["C", 0.0, 0.0, 0.3702], ["C", 0.1667, 0.3333, 0.3702], ["C", 0.3333, 0.6667, 0.3702], ["C", 0.3333, 0.1667, 0.3702], ["C", 0.5, 0.5, 0.3702], ["C", 0.6667, 0.8333, 0.3702], ["C", 0.5, 1.0, 0.3702], ["C", 0.6667, 0.3333, 0.3702], ["C", 0.8333, 0.6667, 0.3702], ["C", 0.8333, 0.1667, 0.3702], ["Si", 1.0, 0.5, 0.3337], ["Si", 0.1667, 0.8333, 0.3337], ["Si", 0.0, 0.0, 0.3337], ["Si", 0.1667, 0.3333, 0.3337], ["Si", 0.3333, 0.6667, 0.3337], ["Si", 0.3333, 0.1667, 0.3337], ["Si", 0.5, 0.5, 0.3337], ["Si", 0.6667, 0.8333, 0.3337], ["Si", 0.5, 1.0, 0.3337], ["Si", 0.6667, 0.3333, 0.3337], ["Si", 0.8333, 0.6667, 0.3337], ["Si", 0.8333, 0.1667, 0.3337], ["C", 0.1667, 0.6667, 0.3216], ["C", 0.3333, 0.0, 0.3216], ["C", 0.1667, 0.1667, 0.3216], ["C", 0.3333, 0.5, 0.3216], ["C", 0.5, 0.8333, 0.3216], ["C", 0.5, 0.3333, 0.3216], ["C", 0.6667, 0.6667, 0.3216], ["C", 0.8333, 0.0, 0.3216], ["C", 0.6667, 0.1667, 0.3216], ["C", 0.8333, 0.5, 0.3216], ["C", 0.0, 0.8333, 0.3216], ["C", 0.0, 0.3333, 0.3216], ["H", 0.1667, 0.6667, 0.301], ["H", 0.3333, 0.0, 0.301], ["H", 0.1667, 0.1667, 0.301], ["H", 0.3333, 0.5, 0.301], ["H", 0.5, 0.8333, 0.301], ["H", 0.5, 0.3333, 0.301], ["H", 0.6667, 0.6667, 0.301], ["H", 0.8333, 0.0, 0.301], ["H", 0.6667, 0.1667, 0.301], ["H", 0.8333, 0.5, 0.301], ["H", 0.0, 0.8333, 0.301], ["H", 0.0, 0.3333, 0.301], ["Si", 0.0056, 0.5036, 0.001], ["Si", 0.171, 0.8358, 0.998], ["Si", 0.9971, 0.9998, 0.9976], ["Si", 0.1674, 0.335, 0.9984], ["Si", 0.3441, 0.6686, 0.9996], ["Si", 0.3293, 0.1695, 0.999], ["Si", 0.4978, 0.4972, 0.0116], ["Si", 0.6684, 0.8367, 0.9991], ["Si", 0.5061, 0.9988, 0.9989], ["Si", 0.662, 0.3321, 0.0003], ["Si", 0.8323, 0.66, 0.9981], ["Si", 0.8367, 0.1781, 0.9993], ["C", 0.1743, 0.671, 0.0115], ["C", 0.3368, 0.0034, 0.0104], ["C", 0.1631, 0.1657, 0.0113], ["C", 0.3319, 0.4987, 0.0133], ["C", 0.5041, 0.8343, 0.0125], ["C", 0.4972, 0.3303, 0.0135], ["C", 0.6677, 0.6666, 0.0118], ["C", 0.8339, 0.0045, 0.0107], ["C", 0.6667, 0.1685, 0.0121], ["C", 0.833, 0.4982, 0.012], ["C", 0.9986, 0.8316, 0.0101], ["C", 0.0043, 0.3369, 0.0124], ["Si", 0.1688, 0.6683, 0.0479], ["Si", 0.3334, 0.0001, 0.0474], ["Si", 0.1647, 0.1654, 0.0476], ["Si", 0.3309, 0.4993, 0.0497], ["Si", 0.5006, 0.8343, 0.0483], ["Si", 0.4992, 0.3307, 0.0499], ["Si", 0.6684, 0.6683, 0.0493], ["Si", 0.8333, 0.0017, 0.0475], ["Si", 0.6671, 0.1669, 0.0481], ["Si", 0.8338, 0.4996, 0.0482], ["Si", 0.0002, 0.8328, 0.0472], ["Si", 0.0005, 0.333, 0.0482], ["C", 0.1667, 0.5, 0.0605], ["C", 0.3333, 0.8333, 0.0605], ["C", 0.1667, 1.0, 0.0605], ["C", 0.3333, 0.3333, 0.0605], ["C", 0.5, 0.6667, 0.0605], ["C", 0.5, 0.1667, 0.0605], ["C", 0.6667, 0.5, 0.0605], ["C", 0.8333, 0.8333, 0.0605], ["C", 0.6667, 1.0, 0.0605], ["C", 0.8333, 0.3333, 0.0605], ["C", 0.0, 0.6667, 0.0605], ["C", 0.0, 0.1667, 0.0605], ["Si", 0.1667, 0.5, 0.097], ["Si", 0.3333, 0.8333, 0.097], ["Si", 0.1667, 1.0, 0.097], ["Si", 0.3333, 0.3333, 0.097], ["Si", 0.5, 0.6667, 0.097], ["Si", 0.5, 0.1667, 0.097], ["Si", 0.6667, 0.5, 0.097], ["Si", 0.8333, 0.8333, 0.097], ["Si", 0.6667, 1.0, 0.097], ["Si", 0.8333, 0.3333, 0.097], ["Si", 0.0, 0.6667, 0.097], ["Si", 0.0, 0.1667, 0.097], ["C", 0.1667, 0.6667, 0.1091], ["C", 0.3333, 0.0, 0.1091], ["C", 0.1667, 0.1667, 0.1091], ["C", 0.3333, 0.5, 0.1091], ["C", 0.5, 0.8333, 0.1091], ["C", 0.5, 0.3333, 0.1091], ["C", 0.6667, 0.6667, 0.1091], ["C", 0.8333, 0.0, 0.1091], ["C", 0.6667, 0.1667, 0.1091], ["C", 0.8333, 0.5, 0.1091], ["C", 0.0, 0.8333, 0.1091], ["C", 0.0, 0.3333, 0.1091], ["Si", 0.1667, 0.6667, 0.1454], ["Si", 0.3333, 0.0, 0.1454], ["Si", 0.1667, 0.1667, 0.1454], ["Si", 0.3333, 0.5, 0.1454], ["Si", 0.5, 0.8333, 0.1454], ["Si", 0.5, 0.3333, 0.1454], ["Si", 0.6667, 0.6667, 0.1454], ["Si", 0.8333, 0.0, 0.1454], ["Si", 0.6667, 0.1667, 0.1454], ["Si", 0.8333, 0.5, 0.1454], ["Si", 0.0, 0.8333, 0.1454], ["Si", 0.0, 0.3333, 0.1454], ["C", 1.0, 0.5, 0.1574], ["C", 0.1667, 0.8333, 0.1574], ["C", 0.0, 0.0, 0.1574], ["C", 0.1667, 0.3333, 0.1574], ["C", 0.3333, 0.6667, 0.1574], ["C", 0.3333, 0.1667, 0.1574], ["C", 0.5, 0.5, 0.1574], ["C", 0.6667, 0.8333, 0.1574], ["C", 0.5, 1.0, 0.1574], ["C", 0.6667, 0.3333, 0.1574], ["C", 0.8333, 0.6667, 0.1574], ["C", 0.8333, 0.1667, 0.1574], ["Si", 1.0, 0.5, 0.1939], ["Si", 0.1667, 0.8333, 0.1939], ["Si", 0.0, 0.0, 0.1939], ["Si", 0.1667, 0.3333, 0.1939], ["Si", 0.3333, 0.6667, 0.1939], ["Si", 0.3333, 0.1667, 0.1939], ["Si", 0.5, 0.5, 0.1939], ["Si", 0.6667, 0.8333, 0.1939], ["Si", 0.5, 1.0, 0.1939], ["Si", 0.6667, 0.3333, 0.1939], ["Si", 0.8333, 0.6667, 0.1939], ["Si", 0.8333, 0.1667, 0.1939], ["C", 0.1667, 0.6667, 0.206], ["C", 0.3333, 0.0, 0.206], ["C", 0.1667, 0.1667, 0.206], ["C", 0.3333, 0.5, 0.206], ["C", 0.5, 0.8333, 0.206], ["C", 0.5, 0.3333, 0.206], ["C", 0.6667, 0.6667, 0.206], ["C", 0.8333, 0.0, 0.206], ["C", 0.6667, 0.1667, 0.206], ["C", 0.8333, 0.5, 0.206], ["C", 0.0, 0.8333, 0.206], ["C", 0.0, 0.3333, 0.206], ["H", 0.1667, 0.6667, 0.2266], ["H", 0.3333, 0.0, 0.2266], ["H", 0.1667, 0.1667, 0.2266], ["H", 0.3333, 0.5, 0.2266], ["H", 0.5, 0.8333, 0.2266], ["H", 0.5, 0.3333, 0.2266], ["H", 0.6667, 0.6667, 0.2266], ["H", 0.8333, 0.0, 0.2266], ["H", 0.6667, 0.1667, 0.2266], ["H", 0.8333, 0.5, 0.2266], ["H", 0.0, 0.8333, 0.2266], ["H", 0.0, 0.3333, 0.2266], ["O", 0.8534, 0.7766, 0.7728], ["O", 0.6935, 0.218, 0.9159], ["Sr", 0.5112, 0.0905, 0.7676], ["Sr", 0.3225, 0.8901, 0.705], ["O", 0.1586, 0.6073, 0.6673], ["Sr", 0.3412, 0.1646, 0.8289], ["O", 0.1838, 0.3549, 0.9677], ["O", 0.1528, 0.3532, 0.7453], ["O", 0.4639, 0.5188, 0.6761], ["O", 0.1578, 0.6574, 0.7276], ["O", 0.1112, 0.0479, 0.8507], ["Sr", 0.2171, 0.4361, 0.6999], ["O", 0.9109, 0.5428, 0.6182], ["O", 0.8173, 0.1649, 0.5604], ["Sr", 0.1182, 0.8001, 0.6415], ["O", 0.0092, 0.513, 0.97], ["O", 0.4948, 0.0224, 0.5607], ["O", 0.3466, 0.8583, 0.6173], ["O", 0.6874, 0.8198, 0.5592], ["O", 0.8052, 0.9313, 0.7159], ["Sr", 0.3894, 0.6562, 0.6449], ["Sr", 0.148, 0.1774, 0.9381], ["O", 0.954, 0.142, 0.9063], ["Sr", 0.9571, 0.5845, 0.695], ["Sr", 0.9231, 0.331, 0.8903], ["Y", 0.8243, 0.3893, 0.9462], ["O", 0.1455, 0.9338, 0.7303], ["O", 0.3962, 0.9849, 0.8453], ["Sr", 0.1406, 0.8626, 0.8746], ["O", 0.8878, 0.8159, 0.8917], ["Sr", 0.1974, 0.6584, 0.9431], ["O", 0.3348, 0.1948, 0.9682], ["O", 0.2742, 0.0102, 0.6689], ["O", 0.5251, 0.9903, 0.9681], ["O", 0.7688, 0.588, 0.5576], ["Sr", 0.0262, 0.9781, 0.6951], ["Sr", 0.6422, 0.5389, 0.7618], ["Sr", 0.7081, 0.8855, 0.7573], ["O", 0.2249, 0.0022, 0.7927], ["Sr", 0.6505, 0.0035, 0.823], ["Sr", 0.7431, 0.0213, 0.9403], ["O", 0.9654, 0.6807, 0.8389], ["Sr", 0.9443, 0.3809, 0.7581], ["Sr", 0.8049, 0.9291, 0.6416], ["O", 0.8326, 0.7327, 0.675], ["O", 0.6384, 0.7109, 0.6174], ["Sr", 0.8666, 0.786, 0.586], ["Sr", 0.4349, 0.0961, 0.9415], ["Sr", 0.747, 0.6384, 0.8592], ["Sr", 0.2511, 0.8021, 0.811], ["Sr", 0.3076, 0.6222, 0.758], ["Sr", 0.5703, 0.1779, 0.8737], ["Sr", 0.9718, 0.3718, 0.6457], ["Sr", 0.2427, 0.215, 0.6445], ["Sr", 0.5998, 0.3137, 0.7122], ["O", 0.7717, 0.874, 0.8409], ["Sr", 0.6686, 0.5242, 0.6417], ["O", 0.1724, 0.3454, 0.5593], ["Sr", 0.7595, 0.3512, 0.5855], ["O", 0.5406, 0.6606, 0.7363], ["Y", 0.9216, 0.0066, 0.8722], ["O", 0.3708, 0.6548, 0.9692], ["O", 0.0493, 0.2083, 0.6758], ["O", 0.7873, 0.2104, 0.853], ["O", 0.1515, 0.818, 0.5617], ["O", 0.2276, 0.9938, 0.9132], ["Y", 0.637, 0.7232, 0.6964], ["O", 0.9737, 0.4809, 0.5591], ["Sr", 0.2979, 0.0316, 0.5871], ["O", 0.7678, 0.124, 0.6216], ["O", 0.9889, 0.9977, 0.9661], ["Y", 0.0245, 0.7329, 0.7538], ["O", 0.0793, 0.6085, 0.7822], ["O", 0.9791, 0.5418, 0.9161], ["O", 0.7504, 0.2134, 0.7887], ["O", 0.1774, 0.8376, 0.9666], ["O", 0.8413, 0.2095, 0.9683], ["O", 0.5904, 0.8669, 0.6722], ["Sr", 0.2171, 0.1557, 0.7557], ["O", 0.4727, 0.2891, 0.7535], ["Sr", 0.1564, 0.6241, 0.5883], ["Sr", 0.7593, 0.1014, 0.6951], ["O", 0.2125, 0.413, 0.6172], ["O", 0.6001, 0.3722, 0.8449], ["O", 0.3581, 0.6637, 0.5613], ["O", 0.472, 0.8518, 0.7859], ["Sr", 0.5732, 0.8987, 0.5883], ["Sr", 0.3932, 0.4556, 0.5837], ["Sr", 0.8229, 0.403, 0.8228], ["O", 0.3667, 0.2262, 0.5585], ["O", 0.8299, 0.5278, 0.7375], ["O", 0.6721, 0.8181, 0.968], ["O", 0.4862, 0.2709, 0.6211], ["Sr", 0.9849, 0.812, 0.9367], ["O", 0.6367, 0.3323, 0.9693], ["Sr", 0.9692, 0.8775, 0.8135], ["O", 0.0112, 0.005, 0.5603], ["Sr", 0.0026, 0.1787, 0.5892], ["Sr", 0.5149, 0.0799, 0.6426], ["Sr", 0.5486, 0.5754, 0.9581], ["O", 0.0479, 0.9866, 0.6202], ["O", 0.8052, 0.6372, 0.9669], ["O", 0.791, 0.342, 0.6825], ["O", 0.5636, 0.0812, 0.7226]]}, "definitions": "The barrier for holes is the channel's valence edge less the insulator's, and that for electrons is the insulator's conduction edge less the channel's. By our own rule, the glass's valence edge passes over one filled level for every 20 anions, which in oxides usually puts it 0.2 to 0.7 eV under the highest, and with nitrogen can put it further. Its conduction edge passes over up to as many empty levels that are spread over fewer than ten atoms.", "run_times": ["r²SCAN and HSE06 on the channel's crystal (8 atoms): 8 s on 16 vCPUs (Intel Xeon).", "melt, quench and vibrations of the glass with PET-MAD, 6 runs (92 atoms): 932 to 1,535 s each on 4 vCPUs (AMD EPYC, Intel Xeon).", "r²SCAN relaxation of the glass in the DFT code, 6 runs (92 atoms): 457 to 1,590 s each on 16 vCPUs (Intel Xeon).", "levels of the glass in the DFT code, once with HSE06 and twice with dielectric-dependent PBE0, 6 runs (92 atoms): 335 to 701 s each on 16 vCPUs (Intel Xeon).", "melt and quench of the insulator on the channel with PET-MAD, 10 runs (272 atoms): 729 to 3,270 s each on 16 vCPUs (AMD EPYC, Intel Xeon).", "r²SCAN relaxation of the stack in the DFT code, 10 runs (368 atoms): 318 to 1,386 s each on 16 vCPUs (Intel Xeon)."]}